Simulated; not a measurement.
{"formula": "ScRhZn4", "space_group": "F-43m", "property": "surface energy and band edges", "of": {"face": "(1 1 0)", "termination": "half a plane of Zn, with ScRhZn2 at 1.24 Å beneath it as cut"}, "method": {"name": "r²SCAN on a slab, with HSE06 for the band edges that are marked so", "program": "dft", "known_error": "In our tests on ten faces, ionisation energies were on average 0.4 eV off in HSE06 and 0.8 in r²SCAN, and up to 1.1 and 1.7 too low (MgO), and seven faces' affinities 0.3 and 0.4 eV off on average, and up to 0.9 and 1.2; the surface energy is untested."}, "notes": ["The band edges given are the crystal's own.", "The surface stress is rough: in our test on one face of a metal, it went from 0.8 to 1.9 N/m with the mesh and the thickness.", "The cut leaves half of one plane on each side, and a face that ends in a whole plane can have very different values.", "The cut breaks 20.2 Rh–Zn (2.90 Å), 20.2 Sc–Zn (2.91 Å), 17.3 Zn–Zn (2.46 to 2.49 Å) and 5.8 Sc–Rh (3.03 Å) bonds per nm², for the two new faces together.", "The slab is bare and stoichiometric. A learned potential (PET-OMat) chose its cut and starting positions, from which r²SCAN relaxed it, with its middle held. A reconstruction may have been missed.", "The remaining notes are on the crystal's structure and ground state.", "In an intermetallic compound, boride, carbide or silicide of a transition metal, the gap in r²SCAN can be too wide as well as too narrow."], "caution": "Some of these results are doubtful; see the notes after them.", "values": {"surface_energy_J_per_m2": 1.69, "ionisation_energy_eV": 3.91, "electron_affinity_eV": 3.43, "ionisation_energy_hse06_eV": 3.81, "electron_affinity_hse06_eV": 3.26, "work_function_eV": 4.26, "gap_at_face_eV": 0.0, "tensile_surface_stress_averaged_over_directions_N_per_m": 1.5, "outer_atoms_move_out_from_slab_middle_A": {"Zn": -0.01}}, "structure": {"cell": {"a": 7.007}, "sites": [["Sc", "4a", 0, 0, 0], ["Rh", "4c", 0.25, 0.25, 0.25], ["Zn", "16e", 0.6243, 0.6243, 0.6243]], "relaxed_in": "r²SCAN", "starting_structure": "a calculated one from the Alexandria database", "slab": {"atoms": 96, "thickness_A": 19.8, "surface_cell": {"a": 7.01, "b": 9.91, "gamma": 90.0}}}, "ground_state": {"method": "r²SCAN", "program": "dft", "energy_above_hull_meV_per_atom": 0, "magnetic_order": "none"}, "notes_on_the_results": {"notes": ["The face has states of its own at the Fermi level. Moments or a larger reconstruction could open a gap and lower the energy.", "In the slab's middle the Fermi level lies 0.4 eV under the crystal's gap. In a thick crystal, charge would pass between the face and the inside and bend the bands, so the ionisation energy and the affinity may be too low by about as much.", "The band edges in HSE06 rest on its gap for the crystal, of 0.55 eV. In our tests on eight semiconductors of Ru or Ir, HSE06's gaps were 0.3 eV wider than measured on average, and r²SCAN's were the nearer in six.", "HSE06 was run on a mesh that is coarse for a slab with no gap, so its band edges are less sure.", "Another cut of this face gives 1.66 J/m², as the mean of its two sides."]}, "run_times": {"this_property": ["The learned potential PET-OMat, first guess at the structure, which DFT may not use (6 atoms): 11 s on 4 vCPUs (AMD EPYC).", "The learned potential PET-OMat, screening and relaxations of candidate slabs, 3 runs (at most 128 atoms): from 32 s (1 face) to 3.8 min (7 faces) on 16 vCPUs, summing to 4.9 min.", "r²SCAN single point, 19 runs: from 26 s (36 atoms, 36 k-points, cell with vacuum) to 9.2 min (96 atoms, 48 k-points, cell with vacuum) on 16 vCPUs (Intel Xeon), summing to 34 min.", "r²SCAN single point, 10 runs: from 13 s (6 atoms, 324 k-points) to 3.0 min (6 atoms, 2,376 k-points) on 4 vCPUs (Intel Xeon), summing to 9.7 min.", "r²SCAN relaxation in a fixed cell, 15 runs (cell with vacuum): from 16 s (24 atoms, 25 k-points, 6 steps) to 5.6 min (96 atoms, 24 k-points, 5 steps) on 16 vCPUs (Intel Xeon), summing to 23 min.", "HSE06 single point with band energies (6 atoms, 6×6×6 k-mesh, bands at 2 k-points): 24 s on 16 vCPUs (AMD EPYC).", "r²SCAN single point with band energies (6 atoms, 6×6×6 k-mesh, bands at 1 k-point): 5 s on 4 vCPUs (Intel Xeon).", "HSE06 single point, 5 runs (cell with vacuum): from 81 s (24 atoms, 25 k-points) to 6.2 min (60 atoms, 9 k-points) on 16 vCPUs (Intel Xeon), summing to 15 min.", "Together these used 21 vCPU-hours.", "These runs were for 5 cuts of its faces together."]}}